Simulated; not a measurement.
{"formula": "K2NaScI6", "space_group": "R3", "property": "orbital make-up of the electronic states", "method": {"name": "r²SCAN+rVV10, with Löwdin's projections of the states", "program": "our DFT code", "known_error": "In our tests on 61 crystals, our DFT code and VASP agreed within 0.05 eV on a centre and 1 point on a share nine times in ten, but another choice of orbitals often changes a share by 10 to 60% of itself, and typically moves a centre by 0.1 eV, or by 0.3 for an early metal's d and 0.7 for a metal's p."}, "notes": ["Our DFT code projects the states on free atoms' orbitals, made orthogonal by Löwdin's method, and our own script averages over energy, so counts and shares are approximate.", "A shell's centre is the mean energy of the middle 80% of its filled states, over all its element's atoms, and its marks are the means around their 10% and 90% points. Its count includes its share of the bonds, so a formally empty shell has one too.", "Energies are from the valence-band top, and states are counted down to −17 eV. A shell may have gaps between its marks, so its centre is a mean and needn't be a level. Weight in a distant band can pull a mark far out, and the centre too.", "The shares of the highest filled and the lowest empty state are means over any states that are degenerate with them. Those within 0.3 eV can differ, since a flatter band nearby can outweigh that state.", "The rest of the states lies in shells that aren't named, such as most elements' outer s, or in no orbital, as between the atoms. Most metals' empty p shells aren't projected on, so their neighbours' counts and shares take in part of that weight.", "The d shell of Sc is wide enough to take in part of the neighbours' states, so its weight in the filled states can be too high.", "These states are calculated without spin–orbit coupling, which would split I 5p.", "The remaining notes are on the crystal's structure and ground state.", "The gap of a halide in r²SCAN+rVV10 is typically 25 to 35% too narrow, by our tests.", "With spin–orbit coupling a gap in r²SCAN+rVV10 is usually too narrow, so it needn't be nearer the real one than the gap without."], "values": {"filled_shells": {"K 3p": {"electrons_per_atom": 6.0, "centre_eV": -12.8, "lower_mark_eV": -12.8, "upper_mark_eV": -12.8}, "Sc 3d": {"electrons_per_atom": 1.6, "centre_eV": null, "lower_mark_eV": null, "upper_mark_eV": -1.0}, "I 5p": {"electrons_per_atom": 5.5, "centre_eV": -1.21, "lower_mark_eV": -2.4, "upper_mark_eV": -0.3}}, "shares_within_0.3_eV_of_the_valence_band_top_percent": {"I 5p": 98, "Sc 3d": 1, "the rest": 1}, "shares_within_0.3_eV_of_the_conduction_band_bottom_percent": {"Sc 3d": 87, "I 5p": 9, "the rest": 4}, "shares_of_the_highest_filled_state_percent": {"I 5p": 99, "the rest": 1}, "shares_of_the_lowest_empty_state_percent": {"Sc 3d": 89, "I 5p": 5, "the rest": 6}}, "structure": {"cell": {"a": 8.297, "c": 20.022}, "sites": [["K", "3a", 0, 0, 0], ["K", "3a", 0, 0, 0.491], ["Na", "3a", 0, 0, 0.2193], ["Sc", "3a", 0, 0, 0.716], ["I", "9b", 0.017, 0.4215, 0.4639], ["I", "9b", 0.0866, 0.7304, 0.2989]], "relaxed_in": "r²SCAN+rVV10", "starting_structure": "a calculated one from the Alexandria database"}, "ground_state": {"method": "r²SCAN+rVV10", "program": "our DFT code", "energy_above_hull_meV_per_atom": 28, "magnetic_order": "none"}, "notes_on_the_results": {"notes": ["Part of Sc 3d lies far down, among the s bands, which pull its lower mark down to −6.4 eV, and can pull its centre too, which comes out at −1.75 eV, so neither is given as a value.", "The highest energy at which K 3p holds most of the states is −12.75 eV, and the next band begins 0.90 eV above that."]}, "run_times": {"this_property": ["Our DFT code, r²SCAN+rVV10 single point with density of states (10 atoms, 4×4×4 k-mesh, 8×8×8 k-mesh for the density of states): 24 s on 16 vCPUs (AMD EPYC)."]}}